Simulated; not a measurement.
{"material": "amorphous Ti₀.₆P₀.₄O₂.₂ on 4H-SiC", "family": "amorphous insulators on GaN and silicon carbide", "design": {"channel": "4H-SiC", "host": "Ti", "guest": "P", "share": 0.4, "nitrogen": 0}, "what": "one periodic stack of amorphous Ti₀.₆P₀.₄O₂.₂ and 4H-SiC(0001), with two interfaces", "formula": "Ti18C120H24O78P12Si120", "method": "Quenched from the melt with the learned potential PET-MAD, and partly relaxed in r²SCAN with the channel's inner planes held. The barriers use this stack's line-up, HSE06 edges for the channel, and dielectric-dependent PBE0 edges for the vibrating glass. The channel is two mirrored halves, whose backs are capped with hydrogen and face each other across a gap.", "check_against_measurements": {"summary": "Barriers for holes were compared with 18 photoemission values from three groups, mostly of simple oxides on GaN. A change of insulator within one group's values was 0.63 eV off, against 1.03 eV for predicting no change, but among the metal oxides alone it was hardly better than predicting no change. Barriers for electrons failed the same check (1.6 eV off, no better than no change), and oxynitrides, the interface's own dipole and the other properties are unchecked.", "properties": {"barrier for holes": {"bar": "missed, with an error in a change of 0.63 eV, where 0.5 was allowed and predicting no change gives 1.03", "least_change_taken_as_resolved": "0.65 eV"}}, "failed": {"barrier for electrons": "an error in a change of 1.63 eV, against a bar of 0.50 and 1.60 for predicting no change"}}, "known_limit": "Against 12 measured cases on GaN and SiC, ten of this method's conduction edges were within about 0.8 eV, as often high as low. MgO's was about 3 eV too low, and that of an oxide of Al and Ti 1.5 eV too high. So a change in the barrier for electrons between insulators was no better than predicting none.", "caveats": ["By our own rule, a cell is partly crystallised if its cations' strongest Bragg peak is over half a perfect crystal's. Glassy ones have 0.15 to 0.4 of it, and some lie between.", "The hybrid's gaps of these glasses can miss those of real films by about 2 eV either way. Silica's is 9.9 eV against a measured 8.9 (Afanas'ev and Stesmans, 2000), and MgO's barriers on GaN are 2.3 eV for holes and 0.1 for electrons, against a measured 1.2 and 2.8 (Supardan and colleagues, 2019)."], "quench_ps": 13.8, "partly_crystallised": false, "strongest_bragg_peak_of_the_cations": 0.264, "barriers_ev": {"electrons": 1.031, "holes": 1.75}, "r2scan_gap_at_one_k_point_ev": 1.774, "largest_force_left_ev_angstrom": 0.04, "structure_from_learned_potential": {"lattice_angstrom": [[9.228, 5.328, 0.0], [-9.228, 5.328, 0.0], [0.0, 0.0, 49.383]], "sites_fractional": [["Si", 0.9983, 0.4996, 0.5542], ["Si", 0.1685, 0.8338, 0.5559], ["Si", 0.0073, 0.0056, 0.5547], ["Si", 0.1637, 0.3297, 0.5544], ["Si", 0.3396, 0.6703, 0.5552], ["Si", 0.3425, 0.1747, 0.5564], ["Si", 0.5045, 0.5042, 0.5546], ["Si", 0.6657, 0.8337, 0.555], ["Si", 0.5002, 0.9972, 0.5543], ["Si", 0.6692, 0.3362, 0.5533], ["Si", 0.8316, 0.6709, 0.5552], ["Si", 0.8313, 0.1712, 0.5522], ["C", 0.1675, 0.6667, 0.5434], ["C", 0.3337, 0.0021, 0.5435], ["C", 0.1726, 0.1693, 0.5421], ["C", 0.3324, 0.4982, 0.5433], ["C", 0.5026, 0.8345, 0.5409], ["C", 0.5045, 0.3376, 0.542], ["C", 0.6681, 0.6705, 0.5412], ["C", 0.8362, 0.0032, 0.5435], ["C", 0.6637, 0.1673, 0.5409], ["C", 0.835, 0.5046, 0.542], ["C", 0.0023, 0.8358, 0.5433], ["C", 0.0013, 0.3357, 0.5412], ["Si", 0.1668, 0.6668, 0.5043], ["Si", 0.3329, 0.0003, 0.5045], ["Si", 0.1682, 0.1672, 0.5039], ["Si", 0.3331, 0.4996, 0.5044], ["Si", 0.5005, 0.8333, 0.5035], ["Si", 0.5006, 0.3339, 0.5038], ["Si", 0.6666, 0.6673, 0.5037], ["Si", 0.8335, 0.0001, 0.5041], ["Si", 0.6655, 0.1664, 0.5032], ["Si", 0.8334, 0.5011, 0.5037], ["Si", 0.0005, 0.8338, 0.5043], ["Si", 0.0006, 0.3341, 0.5033], ["C", 0.1667, 0.5, 0.4913], ["C", 0.3333, 0.8333, 0.4913], ["C", 0.1667, 1.0, 0.4913], ["C", 0.3333, 0.3333, 0.4913], ["C", 0.5, 0.6667, 0.4913], ["C", 0.5, 0.1667, 0.4913], ["C", 0.6667, 0.5, 0.4913], ["C", 0.8333, 0.8333, 0.4913], ["C", 0.6667, 1.0, 0.4913], ["C", 0.8333, 0.3333, 0.4913], ["C", 0.0, 0.6667, 0.4913], ["C", 0.0, 0.1667, 0.4913], ["Si", 0.1667, 0.5, 0.453], ["Si", 0.3333, 0.8333, 0.453], ["Si", 0.1667, 1.0, 0.453], ["Si", 0.3333, 0.3333, 0.453], ["Si", 0.5, 0.6667, 0.453], ["Si", 0.5, 0.1667, 0.453], ["Si", 0.6667, 0.5, 0.453], ["Si", 0.8333, 0.8333, 0.453], ["Si", 0.6667, 1.0, 0.453], ["Si", 0.8333, 0.3333, 0.453], ["Si", 0.0, 0.6667, 0.453], ["Si", 0.0, 0.1667, 0.453], ["C", 0.1667, 0.6667, 0.4402], ["C", 0.3333, 0.0, 0.4402], ["C", 0.1667, 0.1667, 0.4402], ["C", 0.3333, 0.5, 0.4402], ["C", 0.5, 0.8333, 0.4402], ["C", 0.5, 0.3333, 0.4402], ["C", 0.6667, 0.6667, 0.4402], ["C", 0.8333, 0.0, 0.4402], ["C", 0.6667, 0.1667, 0.4402], ["C", 0.8333, 0.5, 0.4402], ["C", 0.0, 0.8333, 0.4402], ["C", 0.0, 0.3333, 0.4402], ["Si", 0.1667, 0.6667, 0.402], ["Si", 0.3333, 0.0, 0.402], ["Si", 0.1667, 0.1667, 0.402], ["Si", 0.3333, 0.5, 0.402], ["Si", 0.5, 0.8333, 0.402], ["Si", 0.5, 0.3333, 0.402], ["Si", 0.6667, 0.6667, 0.402], ["Si", 0.8333, 0.0, 0.402], ["Si", 0.6667, 0.1667, 0.402], ["Si", 0.8333, 0.5, 0.402], ["Si", 0.0, 0.8333, 0.402], ["Si", 0.0, 0.3333, 0.402], ["C", 1.0, 0.5, 0.3893], ["C", 0.1667, 0.8333, 0.3893], ["C", 0.0, 0.0, 0.3893], ["C", 0.1667, 0.3333, 0.3893], ["C", 0.3333, 0.6667, 0.3893], ["C", 0.3333, 0.1667, 0.3893], ["C", 0.5, 0.5, 0.3893], ["C", 0.6667, 0.8333, 0.3893], ["C", 0.5, 1.0, 0.3893], ["C", 0.6667, 0.3333, 0.3893], ["C", 0.8333, 0.6667, 0.3893], ["C", 0.8333, 0.1667, 0.3893], ["Si", 1.0, 0.5, 0.351], ["Si", 0.1667, 0.8333, 0.351], ["Si", 0.0, 0.0, 0.351], ["Si", 0.1667, 0.3333, 0.351], ["Si", 0.3333, 0.6667, 0.351], ["Si", 0.3333, 0.1667, 0.351], ["Si", 0.5, 0.5, 0.351], ["Si", 0.6667, 0.8333, 0.351], ["Si", 0.5, 1.0, 0.351], ["Si", 0.6667, 0.3333, 0.351], ["Si", 0.8333, 0.6667, 0.351], ["Si", 0.8333, 0.1667, 0.351], ["C", 0.1667, 0.6667, 0.3382], ["C", 0.3333, 0.0, 0.3382], ["C", 0.1667, 0.1667, 0.3382], ["C", 0.3333, 0.5, 0.3382], ["C", 0.5, 0.8333, 0.3382], ["C", 0.5, 0.3333, 0.3382], ["C", 0.6667, 0.6667, 0.3382], ["C", 0.8333, 0.0, 0.3382], ["C", 0.6667, 0.1667, 0.3382], ["C", 0.8333, 0.5, 0.3382], ["C", 0.0, 0.8333, 0.3382], ["C", 0.0, 0.3333, 0.3382], ["H", 0.1667, 0.6667, 0.3166], ["H", 0.3333, 0.0, 0.3166], ["H", 0.1667, 0.1667, 0.3166], ["H", 0.3333, 0.5, 0.3166], ["H", 0.5, 0.8333, 0.3166], ["H", 0.5, 0.3333, 0.3166], ["H", 0.6667, 0.6667, 0.3166], ["H", 0.8333, 0.0, 0.3166], ["H", 0.6667, 0.1667, 0.3166], ["H", 0.8333, 0.5, 0.3166], ["H", 0.0, 0.8333, 0.3166], ["H", 0.0, 0.3333, 0.3166], ["Si", 0.9992, 0.5031, 0.9989], ["Si", 0.1647, 0.8331, 0.9988], ["Si", 0.9946, 0.0014, 0.9996], ["Si", 0.1661, 0.3369, 0.9983], ["Si", 0.346, 0.6695, 0.9982], ["Si", 0.3251, 0.1607, 0.0007], ["Si", 0.499, 0.4923, 0.0002], ["Si", 0.6666, 0.8362, 0.0021], ["Si", 0.4965, 0.0028, 0.0008], ["Si", 0.6635, 0.3336, 0.0003], ["Si", 0.8276, 0.6652, 0.0], ["Si", 0.8327, 0.1742, 0.0005], ["C", 0.172, 0.6677, 0.0103], ["C", 0.328, 0.9965, 0.0136], ["C", 0.1614, 0.1682, 0.0121], ["C", 0.3347, 0.4999, 0.0117], ["C", 0.5002, 0.8364, 0.013], ["C", 0.4956, 0.3272, 0.0134], ["C", 0.663, 0.6656, 0.013], ["C", 0.8319, 0.0042, 0.0128], ["C", 0.6644, 0.168, 0.0131], ["C", 0.8321, 0.5012, 0.0129], ["C", 0.9973, 0.8335, 0.0116], ["C", 0.0019, 0.3383, 0.0124], ["Si", 0.1682, 0.6669, 0.05], ["Si", 0.3321, 0.9991, 0.0512], ["Si", 0.1654, 0.1671, 0.0506], ["Si", 0.3332, 0.5, 0.0505], ["Si", 0.4993, 0.8335, 0.0512], ["Si", 0.4993, 0.332, 0.0512], ["Si", 0.666, 0.666, 0.0512], ["Si", 0.8335, 0.0012, 0.0512], ["Si", 0.6662, 0.1671, 0.0511], ["Si", 0.8332, 0.5001, 0.0509], ["Si", 0.9999, 0.8336, 0.0505], ["Si", 0.0007, 0.3346, 0.0507], ["C", 0.1667, 0.5, 0.0636], ["C", 0.3333, 0.8333, 0.0636], ["C", 0.1667, 1.0, 0.0636], ["C", 0.3333, 0.3333, 0.0636], ["C", 0.5, 0.6667, 0.0636], ["C", 0.5, 0.1667, 0.0636], ["C", 0.6667, 0.5, 0.0636], ["C", 0.8333, 0.8333, 0.0636], ["C", 0.6667, 1.0, 0.0636], ["C", 0.8333, 0.3333, 0.0636], ["C", 0.0, 0.6667, 0.0636], ["C", 0.0, 0.1667, 0.0636], ["Si", 0.1667, 0.5, 0.102], ["Si", 0.3333, 0.8333, 0.102], ["Si", 0.1667, 1.0, 0.102], ["Si", 0.3333, 0.3333, 0.102], ["Si", 0.5, 0.6667, 0.102], ["Si", 0.5, 0.1667, 0.102], ["Si", 0.6667, 0.5, 0.102], ["Si", 0.8333, 0.8333, 0.102], ["Si", 0.6667, 1.0, 0.102], ["Si", 0.8333, 0.3333, 0.102], ["Si", 0.0, 0.6667, 0.102], ["Si", 0.0, 0.1667, 0.102], ["C", 0.1667, 0.6667, 0.1147], ["C", 0.3333, 0.0, 0.1147], ["C", 0.1667, 0.1667, 0.1147], ["C", 0.3333, 0.5, 0.1147], ["C", 0.5, 0.8333, 0.1147], ["C", 0.5, 0.3333, 0.1147], ["C", 0.6667, 0.6667, 0.1147], ["C", 0.8333, 0.0, 0.1147], ["C", 0.6667, 0.1667, 0.1147], ["C", 0.8333, 0.5, 0.1147], ["C", 0.0, 0.8333, 0.1147], ["C", 0.0, 0.3333, 0.1147], ["Si", 0.1667, 0.6667, 0.153], ["Si", 0.3333, 0.0, 0.153], ["Si", 0.1667, 0.1667, 0.153], ["Si", 0.3333, 0.5, 0.153], ["Si", 0.5, 0.8333, 0.153], ["Si", 0.5, 0.3333, 0.153], ["Si", 0.6667, 0.6667, 0.153], ["Si", 0.8333, 0.0, 0.153], ["Si", 0.6667, 0.1667, 0.153], ["Si", 0.8333, 0.5, 0.153], ["Si", 0.0, 0.8333, 0.153], ["Si", 0.0, 0.3333, 0.153], ["C", 1.0, 0.5, 0.1656], ["C", 0.1667, 0.8333, 0.1656], ["C", 0.0, 0.0, 0.1656], ["C", 0.1667, 0.3333, 0.1656], ["C", 0.3333, 0.6667, 0.1656], ["C", 0.3333, 0.1667, 0.1656], ["C", 0.5, 0.5, 0.1656], ["C", 0.6667, 0.8333, 0.1656], ["C", 0.5, 1.0, 0.1656], ["C", 0.6667, 0.3333, 0.1656], ["C", 0.8333, 0.6667, 0.1656], ["C", 0.8333, 0.1667, 0.1656], ["Si", 1.0, 0.5, 0.2039], ["Si", 0.1667, 0.8333, 0.2039], ["Si", 0.0, 0.0, 0.2039], ["Si", 0.1667, 0.3333, 0.2039], ["Si", 0.3333, 0.6667, 0.2039], ["Si", 0.3333, 0.1667, 0.2039], ["Si", 0.5, 0.5, 0.2039], ["Si", 0.6667, 0.8333, 0.2039], ["Si", 0.5, 1.0, 0.2039], ["Si", 0.6667, 0.3333, 0.2039], ["Si", 0.8333, 0.6667, 0.2039], ["Si", 0.8333, 0.1667, 0.2039], ["C", 0.1667, 0.6667, 0.2167], ["C", 0.3333, 0.0, 0.2167], ["C", 0.1667, 0.1667, 0.2167], ["C", 0.3333, 0.5, 0.2167], ["C", 0.5, 0.8333, 0.2167], ["C", 0.5, 0.3333, 0.2167], ["C", 0.6667, 0.6667, 0.2167], ["C", 0.8333, 0.0, 0.2167], ["C", 0.6667, 0.1667, 0.2167], ["C", 0.8333, 0.5, 0.2167], ["C", 0.0, 0.8333, 0.2167], ["C", 0.0, 0.3333, 0.2167], ["H", 0.1667, 0.6667, 0.2384], ["H", 0.3333, 0.0, 0.2384], ["H", 0.1667, 0.1667, 0.2384], ["H", 0.3333, 0.5, 0.2384], ["H", 0.5, 0.8333, 0.2384], ["H", 0.5, 0.3333, 0.2384], ["H", 0.6667, 0.6667, 0.2384], ["H", 0.8333, 0.0, 0.2384], ["H", 0.6667, 0.1667, 0.2384], ["H", 0.8333, 0.5, 0.2384], ["H", 0.0, 0.8333, 0.2384], ["H", 0.0, 0.3333, 0.2384], ["O", 0.1857, 0.19, 0.6276], ["O", 0.4371, 0.1742, 0.9244], ["Ti", 0.8178, 0.3349, 0.9454], ["Ti", 0.1597, 0.6186, 0.8904], ["P", 0.07, 0.1608, 0.6072], ["P", 0.7809, 0.2604, 0.767], ["O", 0.1558, 0.8288, 0.9651], ["P", 0.1332, 0.3058, 0.6825], ["O", 0.9688, 0.3234, 0.919], ["O", 0.2765, 0.7957, 0.8707], ["O", 0.0698, 0.6745, 0.9132], ["Ti", 0.6609, 0.661, 0.6084], ["O", 0.3948, 0.3584, 0.7286], ["O", 0.9695, 0.8551, 0.9275], ["O", 0.9654, 0.9982, 0.9667], ["O", 0.8231, 0.1994, 0.5848], ["O", 0.1778, 0.417, 0.8277], ["O", 0.3201, 0.9058, 0.9154], ["O", 0.4179, 0.948, 0.6759], ["O", 0.1711, 0.3505, 0.9651], ["Ti", 0.0721, 0.2856, 0.8005], ["O", 0.5083, 0.4699, 0.968], ["O", 0.5263, 0.1472, 0.7095], ["O", 0.7069, 0.9612, 0.7133], ["O", 0.8992, 0.8971, 0.7032], ["O", 0.1303, 0.2969, 0.5877], ["O", 0.3622, 0.6881, 0.5871], ["O", 0.8174, 0.1702, 0.8794], ["O", 0.4514, 0.3992, 0.6372], ["O", 0.3708, 0.2054, 0.5887], ["P", 0.5211, 0.1107, 0.6788], ["O", 0.0906, 0.1302, 0.9254], ["O", 0.825, 0.9835, 0.9226], ["P", 0.5439, 0.753, 0.9474], ["O", 0.8155, 0.6599, 0.9667], ["O", 0.9943, 0.4481, 0.8744], ["P", 0.9579, 0.3025, 0.8876], ["O", 0.1144, 0.1352, 0.6814], ["O", 0.1913, 0.3192, 0.774], ["O", 0.8179, 0.679, 0.588], ["O", 0.5922, 0.4364, 0.906], ["O", 0.3296, 0.3511, 0.9158], ["O", 0.1228, 0.3241, 0.713], ["Ti", 0.4925, 0.8426, 0.6114], ["O", 0.9658, 0.4692, 0.588], ["Ti", 0.8004, 0.1277, 0.6483], ["O", 0.2995, 0.132, 0.9686], ["O", 0.5309, 0.9776, 0.8828], ["O", 0.8361, 0.2066, 0.9682], ["O", 0.8023, 0.9718, 0.6662], ["O", 0.3612, 0.0725, 0.8754], ["O", 0.0793, 0.7632, 0.6393], ["O", 0.5068, 0.6864, 0.6321], ["O", 0.0815, 0.1543, 0.8231], ["O", 0.2338, 0.5365, 0.9101], ["P", 0.3711, 0.9437, 0.8856], ["O", 0.0336, 0.0272, 0.5882], ["O", 0.1593, 0.8184, 0.5894], ["Ti", 0.642, 0.5072, 0.9406], ["O", 0.6649, 0.8405, 0.9687], ["O", 0.6882, 0.177, 0.9241], ["Ti", 0.1741, 0.3439, 0.9279], ["O", 0.659, 0.8251, 0.5884], ["Ti", 0.3535, 0.0258, 0.9462], ["P", 0.0715, 0.0079, 0.7021], ["O", 0.8922, 0.2406, 0.784], ["P", 0.2032, 0.8483, 0.6199], ["Ti", 0.6794, 0.1201, 0.7234], ["O", 0.3158, 0.8029, 0.6284], ["O", 0.4828, 0.0056, 0.9679], ["Ti", 0.9818, 0.6902, 0.9423], ["O", 0.6417, 0.0017, 0.6306], ["O", 0.6345, 0.7284, 0.6873], ["P", 0.9606, 0.9908, 0.9349], ["O", 0.2794, 0.4157, 0.6711], ["O", 0.6849, 0.1484, 0.6768], ["O", 0.6931, 0.3385, 0.5874], ["O", 0.999, 0.2781, 0.6673], ["O", 0.9319, 0.1252, 0.6208], ["O", 0.5403, 0.8575, 0.9273], ["O", 0.8206, 0.3118, 0.6288], ["Ti", 0.424, 0.279, 0.8956], ["O", 0.7405, 0.3642, 0.7767], ["Ti", 0.229, 0.2787, 0.739], ["Ti", 0.1899, 0.286, 0.8493], ["O", 0.6703, 0.343, 0.9668], ["Ti", 0.2109, 0.8104, 0.6729], ["Ti", 0.5117, 0.5696, 0.6578], ["O", 0.488, 0.1968, 0.6584], ["Ti", 0.6815, 0.0309, 0.9075], ["O", 0.5246, 0.5164, 0.5872], ["O", 0.3975, 0.6777, 0.9645], ["O", 0.0859, 0.2761, 0.8814], ["O", 0.2762, 0.008, 0.6258], ["O", 0.9861, 0.5109, 0.9657], ["O", 0.6468, 0.1004, 0.76], ["P", 0.8266, 0.3317, 0.5992], ["O", 0.6888, 0.617, 0.6422], ["O", 0.5879, 0.6564, 0.9323], ["O", 0.8364, 0.2848, 0.7355], ["O", 0.1783, 0.6624, 0.6871], ["P", 0.7511, 0.8841, 0.6923], ["O", 0.133, 0.917, 0.6918], ["O", 0.1197, 0.0684, 0.73], ["Ti", 0.3758, 0.2174, 0.6269], ["O", 0.8214, 0.5091, 0.9297], ["O", 0.5013, 0.9817, 0.5868], ["O", 0.3575, 0.311, 0.8618]]}, "structure_after_r2scan": {"lattice_angstrom": [[9.228, 5.328, 0.0], [-9.228, 5.328, 0.0], [0.0, 0.0, 49.383]], "sites_fractional": [["Si", 0.9971, 0.4968, 0.5546], ["Si", 0.1675, 0.831, 0.5558], ["Si", 0.0066, 0.0035, 0.5548], ["Si", 0.1628, 0.3275, 0.5545], ["Si", 0.3382, 0.6676, 0.5555], ["Si", 0.3413, 0.171, 0.5566], ["Si", 0.5032, 0.5013, 0.5549], ["Si", 0.6649, 0.8317, 0.5549], ["Si", 0.4992, 0.995, 0.5547], ["Si", 0.6685, 0.3336, 0.5538], ["Si", 0.8317, 0.6689, 0.5551], ["Si", 0.8304, 0.1685, 0.5525], ["C", 0.1663, 0.6641, 0.5435], ["C", 0.3328, 0.9994, 0.5435], ["C", 0.1719, 0.1674, 0.5422], ["C", 0.3316, 0.4962, 0.5434], ["C", 0.5017, 0.8325, 0.541], ["C", 0.5035, 0.335, 0.5424], ["C", 0.6671, 0.668, 0.5414], ["C", 0.8356, 0.0011, 0.5435], ["C", 0.6631, 0.165, 0.5411], ["C", 0.8343, 0.5023, 0.5422], ["C", 0.0021, 0.8343, 0.5433], ["C", 0.0005, 0.3334, 0.5414], ["Si", 0.1665, 0.666, 0.5044], ["Si", 0.3329, 0.9999, 0.5046], ["Si", 0.1683, 0.1669, 0.504], ["Si", 0.333, 0.4992, 0.5045], ["Si", 0.5004, 0.833, 0.5037], ["Si", 0.5006, 0.3335, 0.504], ["Si", 0.6663, 0.6668, 0.5037], ["Si", 0.8334, 0.9998, 0.5042], ["Si", 0.6652, 0.166, 0.5034], ["Si", 0.8333, 0.5007, 0.5039], ["Si", 0.0005, 0.8336, 0.5043], ["Si", 0.0005, 0.3339, 0.5035], ["C", 0.1667, 0.5, 0.4913], ["C", 0.3333, 0.8333, 0.4913], ["C", 0.1667, 1.0, 0.4913], ["C", 0.3333, 0.3333, 0.4913], ["C", 0.5, 0.6667, 0.4913], ["C", 0.5, 0.1667, 0.4913], ["C", 0.6667, 0.5, 0.4913], ["C", 0.8333, 0.8333, 0.4913], ["C", 0.6667, 1.0, 0.4913], ["C", 0.8333, 0.3333, 0.4913], ["C", 0.0, 0.6667, 0.4913], ["C", 0.0, 0.1667, 0.4913], ["Si", 0.1667, 0.5, 0.453], ["Si", 0.3333, 0.8333, 0.453], ["Si", 0.1667, 1.0, 0.453], ["Si", 0.3333, 0.3333, 0.453], ["Si", 0.5, 0.6667, 0.453], ["Si", 0.5, 0.1667, 0.453], ["Si", 0.6667, 0.5, 0.453], ["Si", 0.8333, 0.8333, 0.453], ["Si", 0.6667, 1.0, 0.453], ["Si", 0.8333, 0.3333, 0.453], ["Si", 0.0, 0.6667, 0.453], ["Si", 0.0, 0.1667, 0.453], ["C", 0.1667, 0.6667, 0.4402], ["C", 0.3333, 0.0, 0.4402], ["C", 0.1667, 0.1667, 0.4402], ["C", 0.3333, 0.5, 0.4402], ["C", 0.5, 0.8333, 0.4402], ["C", 0.5, 0.3333, 0.4402], ["C", 0.6667, 0.6667, 0.4402], ["C", 0.8333, 0.0, 0.4402], ["C", 0.6667, 0.1667, 0.4402], ["C", 0.8333, 0.5, 0.4402], ["C", 0.0, 0.8333, 0.4402], ["C", 0.0, 0.3333, 0.4402], ["Si", 0.1667, 0.6667, 0.402], ["Si", 0.3333, 0.0, 0.402], ["Si", 0.1667, 0.1667, 0.402], ["Si", 0.3333, 0.5, 0.402], ["Si", 0.5, 0.8333, 0.402], ["Si", 0.5, 0.3333, 0.402], ["Si", 0.6667, 0.6667, 0.402], ["Si", 0.8333, 0.0, 0.402], ["Si", 0.6667, 0.1667, 0.402], ["Si", 0.8333, 0.5, 0.402], ["Si", 0.0, 0.8333, 0.402], ["Si", 0.0, 0.3333, 0.402], ["C", 1.0, 0.5, 0.3893], ["C", 0.1667, 0.8333, 0.3893], ["C", 0.0, 0.0, 0.3893], ["C", 0.1667, 0.3333, 0.3893], ["C", 0.3333, 0.6667, 0.3893], ["C", 0.3333, 0.1667, 0.3893], ["C", 0.5, 0.5, 0.3893], ["C", 0.6667, 0.8333, 0.3893], ["C", 0.5, 1.0, 0.3893], ["C", 0.6667, 0.3333, 0.3893], ["C", 0.8333, 0.6667, 0.3893], ["C", 0.8333, 0.1667, 0.3893], ["Si", 1.0, 0.5, 0.351], ["Si", 0.1667, 0.8333, 0.351], ["Si", 0.0, 0.0, 0.351], ["Si", 0.1667, 0.3333, 0.351], ["Si", 0.3333, 0.6667, 0.351], ["Si", 0.3333, 0.1667, 0.351], ["Si", 0.5, 0.5, 0.351], ["Si", 0.6667, 0.8333, 0.351], ["Si", 0.5, 1.0, 0.351], ["Si", 0.6667, 0.3333, 0.351], ["Si", 0.8333, 0.6667, 0.351], ["Si", 0.8333, 0.1667, 0.351], ["C", 0.1667, 0.6667, 0.3382], ["C", 0.3333, 0.0, 0.3382], ["C", 0.1667, 0.1667, 0.3382], ["C", 0.3333, 0.5, 0.3382], ["C", 0.5, 0.8333, 0.3382], ["C", 0.5, 0.3333, 0.3382], ["C", 0.6667, 0.6667, 0.3382], ["C", 0.8333, 0.0, 0.3382], ["C", 0.6667, 0.1667, 0.3382], ["C", 0.8333, 0.5, 0.3382], ["C", 0.0, 0.8333, 0.3382], ["C", 0.0, 0.3333, 0.3382], ["H", 0.1667, 0.6667, 0.3166], ["H", 0.3333, 0.0, 0.3166], ["H", 0.1667, 0.1667, 0.3166], ["H", 0.3333, 0.5, 0.3166], ["H", 0.5, 0.8333, 0.3166], ["H", 0.5, 0.3333, 0.3166], ["H", 0.6667, 0.6667, 0.3166], ["H", 0.8333, 0.0, 0.3166], ["H", 0.6667, 0.1667, 0.3166], ["H", 0.8333, 0.5, 0.3166], ["H", 0.0, 0.8333, 0.3166], ["H", 0.0, 0.3333, 0.3166], ["Si", 0.9994, 0.5019, 0.9992], ["Si", 0.1649, 0.8319, 0.9991], ["Si", 0.9948, 0.9998, 0.9996], ["Si", 0.1665, 0.3355, 0.9985], ["Si", 0.3456, 0.6684, 0.9984], ["Si", 0.326, 0.1602, 0.0007], ["Si", 0.4997, 0.4919, 0.0004], ["Si", 0.6666, 0.8354, 0.0021], ["Si", 0.497, 0.0016, 0.001], ["Si", 0.6646, 0.3323, 0.0006], ["Si", 0.8281, 0.6646, 0.0002], ["Si", 0.8334, 0.173, 0.0006], ["C", 0.1721, 0.6668, 0.0105], ["C", 0.3287, 0.9961, 0.0136], ["C", 0.1618, 0.1668, 0.012], ["C", 0.335, 0.4991, 0.0117], ["C", 0.5002, 0.8353, 0.0131], ["C", 0.4963, 0.3266, 0.0134], ["C", 0.6636, 0.6654, 0.013], ["C", 0.8324, 0.0032, 0.0128], ["C", 0.6649, 0.1667, 0.0132], ["C", 0.8325, 0.5005, 0.013], ["C", 0.9977, 0.8329, 0.0118], ["C", 0.0024, 0.3373, 0.0125], ["Si", 0.1683, 0.6666, 0.05], ["Si", 0.3322, 0.9989, 0.0512], ["Si", 0.1654, 0.1668, 0.0506], ["Si", 0.3333, 0.4998, 0.0505], ["Si", 0.4993, 0.8333, 0.0512], ["Si", 0.4993, 0.3317, 0.0511], ["Si", 0.666, 0.6659, 0.0511], ["Si", 0.8334, 0.001, 0.051], ["Si", 0.6662, 0.1668, 0.0511], ["Si", 0.8332, 0.4999, 0.0509], ["Si", 0.9998, 0.8334, 0.0505], ["Si", 0.0008, 0.3344, 0.0507], ["C", 0.1667, 0.5, 0.0636], ["C", 0.3333, 0.8333, 0.0636], ["C", 0.1667, 1.0, 0.0636], ["C", 0.3333, 0.3333, 0.0636], ["C", 0.5, 0.6667, 0.0636], ["C", 0.5, 0.1667, 0.0636], ["C", 0.6667, 0.5, 0.0636], ["C", 0.8333, 0.8333, 0.0636], ["C", 0.6667, 1.0, 0.0636], ["C", 0.8333, 0.3333, 0.0636], ["C", 0.0, 0.6667, 0.0636], ["C", 0.0, 0.1667, 0.0636], ["Si", 0.1667, 0.5, 0.102], ["Si", 0.3333, 0.8333, 0.102], ["Si", 0.1667, 1.0, 0.102], ["Si", 0.3333, 0.3333, 0.102], ["Si", 0.5, 0.6667, 0.102], ["Si", 0.5, 0.1667, 0.102], ["Si", 0.6667, 0.5, 0.102], ["Si", 0.8333, 0.8333, 0.102], ["Si", 0.6667, 1.0, 0.102], ["Si", 0.8333, 0.3333, 0.102], ["Si", 0.0, 0.6667, 0.102], ["Si", 0.0, 0.1667, 0.102], ["C", 0.1667, 0.6667, 0.1147], ["C", 0.3333, 0.0, 0.1147], ["C", 0.1667, 0.1667, 0.1147], ["C", 0.3333, 0.5, 0.1147], ["C", 0.5, 0.8333, 0.1147], ["C", 0.5, 0.3333, 0.1147], ["C", 0.6667, 0.6667, 0.1147], ["C", 0.8333, 0.0, 0.1147], ["C", 0.6667, 0.1667, 0.1147], ["C", 0.8333, 0.5, 0.1147], ["C", 0.0, 0.8333, 0.1147], ["C", 0.0, 0.3333, 0.1147], ["Si", 0.1667, 0.6667, 0.153], ["Si", 0.3333, 0.0, 0.153], ["Si", 0.1667, 0.1667, 0.153], ["Si", 0.3333, 0.5, 0.153], ["Si", 0.5, 0.8333, 0.153], ["Si", 0.5, 0.3333, 0.153], ["Si", 0.6667, 0.6667, 0.153], ["Si", 0.8333, 0.0, 0.153], ["Si", 0.6667, 0.1667, 0.153], ["Si", 0.8333, 0.5, 0.153], ["Si", 0.0, 0.8333, 0.153], ["Si", 0.0, 0.3333, 0.153], ["C", 1.0, 0.5, 0.1656], ["C", 0.1667, 0.8333, 0.1656], ["C", 0.0, 0.0, 0.1656], ["C", 0.1667, 0.3333, 0.1656], ["C", 0.3333, 0.6667, 0.1656], ["C", 0.3333, 0.1667, 0.1656], ["C", 0.5, 0.5, 0.1656], ["C", 0.6667, 0.8333, 0.1656], ["C", 0.5, 1.0, 0.1656], ["C", 0.6667, 0.3333, 0.1656], ["C", 0.8333, 0.6667, 0.1656], ["C", 0.8333, 0.1667, 0.1656], ["Si", 1.0, 0.5, 0.2039], ["Si", 0.1667, 0.8333, 0.2039], ["Si", 0.0, 0.0, 0.2039], ["Si", 0.1667, 0.3333, 0.2039], ["Si", 0.3333, 0.6667, 0.2039], ["Si", 0.3333, 0.1667, 0.2039], ["Si", 0.5, 0.5, 0.2039], ["Si", 0.6667, 0.8333, 0.2039], ["Si", 0.5, 1.0, 0.2039], ["Si", 0.6667, 0.3333, 0.2039], ["Si", 0.8333, 0.6667, 0.2039], ["Si", 0.8333, 0.1667, 0.2039], ["C", 0.1667, 0.6667, 0.2167], ["C", 0.3333, 0.0, 0.2167], ["C", 0.1667, 0.1667, 0.2167], ["C", 0.3333, 0.5, 0.2167], ["C", 0.5, 0.8333, 0.2167], ["C", 0.5, 0.3333, 0.2167], ["C", 0.6667, 0.6667, 0.2167], ["C", 0.8333, 0.0, 0.2167], ["C", 0.6667, 0.1667, 0.2167], ["C", 0.8333, 0.5, 0.2167], ["C", 0.0, 0.8333, 0.2167], ["C", 0.0, 0.3333, 0.2167], ["H", 0.1667, 0.6667, 0.2384], ["H", 0.3333, 0.0, 0.2384], ["H", 0.1667, 0.1667, 0.2384], ["H", 0.3333, 0.5, 0.2384], ["H", 0.5, 0.8333, 0.2384], ["H", 0.5, 0.3333, 0.2384], ["H", 0.6667, 0.6667, 0.2384], ["H", 0.8333, 0.0, 0.2384], ["H", 0.6667, 0.1667, 0.2384], ["H", 0.8333, 0.5, 0.2384], ["H", 0.0, 0.8333, 0.2384], ["H", 0.0, 0.3333, 0.2384], ["O", 0.1875, 0.1897, 0.6275], ["O", 0.4456, 0.1747, 0.9248], ["Ti", 0.8193, 0.3332, 0.9456], ["Ti", 0.1634, 0.6139, 0.8904], ["P", 0.0709, 0.1584, 0.6072], ["P", 0.8114, 0.2458, 0.7654], ["O", 0.1555, 0.8262, 0.9655], ["P", 0.1241, 0.2826, 0.6832], ["O", 0.9728, 0.3183, 0.9187], ["O", 0.2768, 0.7935, 0.8713], ["O", 0.0748, 0.6655, 0.9142], ["Ti", 0.6634, 0.6593, 0.6074], ["O", 0.3939, 0.3194, 0.7236], ["O", 0.9709, 0.8505, 0.9276], ["O", 0.9649, 0.9931, 0.9667], ["O", 0.8222, 0.1941, 0.5853], ["O", 0.192, 0.4035, 0.8253], ["O", 0.3179, 0.9038, 0.9158], ["O", 0.4146, 0.9229, 0.6776], ["O", 0.1713, 0.348, 0.9653], ["Ti", 0.1015, 0.2684, 0.7981], ["O", 0.5103, 0.4694, 0.9682], ["O", 0.5226, 0.1234, 0.7106], ["O", 0.706, 0.9416, 0.7131], ["O", 0.8944, 0.8741, 0.7019], ["O", 0.1292, 0.294, 0.5878], ["O", 0.3597, 0.6834, 0.5874], ["O", 0.822, 0.1656, 0.8793], ["O", 0.4541, 0.3838, 0.6391], ["O", 0.3681, 0.1945, 0.5891], ["P", 0.5136, 0.0866, 0.6797], ["O", 0.0915, 0.1255, 0.9256], ["O", 0.8249, 0.9782, 0.923], ["P", 0.5434, 0.7529, 0.9474], ["O", 0.8169, 0.6574, 0.967], ["O", 0.0008, 0.4429, 0.8741], ["P", 0.9634, 0.2973, 0.8873], ["O", 0.1057, 0.1132, 0.6807], ["O", 0.2331, 0.2974, 0.7739], ["O", 0.8202, 0.6775, 0.5879], ["O", 0.596, 0.4364, 0.9064], ["O", 0.3326, 0.3449, 0.9166], ["O", 0.1203, 0.2979, 0.714], ["Ti", 0.4924, 0.8384, 0.6113], ["O", 0.9646, 0.4641, 0.5884], ["Ti", 0.8005, 0.1189, 0.6488], ["O", 0.301, 0.131, 0.9686], ["O", 0.53, 0.9776, 0.8833], ["O", 0.8377, 0.2052, 0.9683], ["O", 0.7961, 0.9541, 0.6655], ["O", 0.3574, 0.0692, 0.8761], ["O", 0.0717, 0.7388, 0.6384], ["O", 0.5021, 0.6754, 0.6322], ["O", 0.1002, 0.1418, 0.8231], ["O", 0.2379, 0.5315, 0.91], ["P", 0.3695, 0.9414, 0.8861], ["O", 0.0324, 0.0241, 0.5884], ["O", 0.158, 0.8123, 0.5893], ["Ti", 0.6439, 0.5097, 0.9409], ["O", 0.6641, 0.8402, 0.9688], ["O", 0.6911, 0.1738, 0.9241], ["Ti", 0.177, 0.3396, 0.9282], ["O", 0.6569, 0.8217, 0.5885], ["Ti", 0.356, 0.0257, 0.9465], ["P", 0.0667, 0.9842, 0.7007], ["O", 0.9292, 0.2187, 0.778], ["P", 0.1952, 0.8365, 0.6199], ["Ti", 0.6793, 0.1005, 0.7233], ["O", 0.3153, 0.8017, 0.6288], ["O", 0.4833, 0.0034, 0.9681], ["Ti", 0.985, 0.686, 0.9427], ["O", 0.6393, 0.9905, 0.6306], ["O", 0.6306, 0.7098, 0.687], ["P", 0.961, 0.9857, 0.9349], ["O", 0.2635, 0.3941, 0.6707], ["O", 0.6786, 0.1291, 0.6769], ["O", 0.6926, 0.3341, 0.5879], ["O", 0.9825, 0.253, 0.6701], ["O", 0.9343, 0.1237, 0.6214], ["O", 0.5385, 0.8564, 0.9274], ["O", 0.819, 0.3045, 0.6292], ["Ti", 0.4312, 0.2783, 0.8959], ["O", 0.7886, 0.3544, 0.7787], ["Ti", 0.2351, 0.2507, 0.7374], ["Ti", 0.1984, 0.2778, 0.8493], ["O", 0.6725, 0.3393, 0.9671], ["Ti", 0.2075, 0.7867, 0.6715], ["Ti", 0.5158, 0.562, 0.6571], ["O", 0.4754, 0.17, 0.6597], ["Ti", 0.6836, 0.0286, 0.9071], ["O", 0.5228, 0.5114, 0.5877], ["O", 0.3978, 0.6762, 0.9648], ["O", 0.0902, 0.2694, 0.8808], ["O", 0.2548, 0.9932, 0.6271], ["O", 0.9869, 0.5091, 0.9659], ["O", 0.6686, 0.089, 0.7604], ["P", 0.8257, 0.3261, 0.5996], ["O", 0.6896, 0.6109, 0.641], ["O", 0.5875, 0.6557, 0.9326], ["O", 0.8413, 0.268, 0.7328], ["O", 0.169, 0.6394, 0.6869], ["P", 0.7487, 0.8662, 0.6914], ["O", 0.1287, 0.8951, 0.6899], ["O", 0.1149, 0.0415, 0.7289], ["Ti", 0.372, 0.2042, 0.6273], ["O", 0.8226, 0.5071, 0.9299], ["O", 0.4989, 0.9786, 0.5872], ["O", 0.3679, 0.3143, 0.8621]]}, "definitions": "The barrier for holes is the channel's valence edge less the insulator's, and that for electrons is the insulator's conduction edge less the channel's. By our own rule, the glass's valence edge passes over one filled level for every 20 anions, which in oxides usually puts it 0.2 to 0.7 eV under the highest, and with nitrogen can put it further. Its conduction edge passes over up to as many empty levels that are spread over fewer than ten atoms.", "run_times": ["r²SCAN and HSE06 on the channel's crystal (8 atoms): 8 s on 16 vCPUs (Intel Xeon).", "melt, quench and vibrations of the glass with PET-MAD, 6 runs (112 atoms): 2,794 to 4,199 s each on 4 vCPUs (AMD EPYC).", "r²SCAN relaxation of the glass in the DFT code, 6 runs (112 atoms): 216 to 617 s each on 16 vCPUs (AMD EPYC, Intel Xeon).", "levels of the glass in the DFT code, once with HSE06 and twice with dielectric-dependent PBE0, 6 runs (112 atoms): 343 to 1,052 s each on 16 vCPUs (AMD EPYC, Intel Xeon).", "melt and quench of the insulator on the channel with PET-MAD, 10 runs (276 atoms): 837 to 1,934 s each on 16 vCPUs (AMD EPYC, Intel Xeon).", "r²SCAN relaxation of the stack in the DFT code, 10 runs (372 atoms): 273 to 814 s each on 16 vCPUs (Intel Xeon)."]}